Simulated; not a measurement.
{"formula": "Ba3AlHO4", "space_group": "Pnma", "property": "dielectric response", "method": {"name": "r²SCAN perturbation theory, at 0 K", "program": "dft"}, "notes": ["Any group that turns in the real crystal, and would add to the static permittivity, is held here in one orientation.", "The indices and the reflectance, at normal incidence, hold well below the gap and above the vibrations, and the polarisability is by Clausius and Mossotti's relation. A single permittivity is a mean over directions, and the single index and the reflectance follow from the mean electronic permittivity. The principal indices are listed lowest first, and the birefringence is their spread.", "Tensors have x along a and y in the plane of a and b, and a Born tensor is that of the atom at its site's listed position, with a row for each direction of the field. An element's sites are numbered in the structure's order.", "The listed frequencies are harmonic, at Γ and transverse, with each degenerate set given once. Stability away from Γ wasn't calculated.", "The remaining notes are on the crystal's structure and ground state.", "The gap in r²SCAN is typically 20 to 30% too narrow, by our tests."], "values": {"static_permittivity": 15.5, "electronic_permittivity": 3.68, "ionic_permittivity": 11.8, "refractive_index": 1.92, "principal_refractive_indices": [1.905, 1.923, 1.931], "birefringence": 0.026, "reflectance_below_the_gap": 0.099, "electronic_polarisability_Å3_per_formula_unit": 17.5, "static_permittivity_tensor": [[17.0, 0, 0], [0, 14.1, 0], [0, 0, 15.3]], "electronic_permittivity_tensor": [[3.7, 0, 0], [0, 3.73, 0], [0, 0, 3.63]], "born_charges_e": [{"site": "Ba1", "mean": 2.62, "tensor": [[2.3, 0, -0.04], [0, 2.76, 0], [-0.07, 0, 2.79]]}, {"site": "Ba2", "mean": 2.57, "tensor": [[2.75, -0.02, 0.17], [0.01, 2.62, 0.27], [0.19, 0.25, 2.34]]}, {"site": "Al", "mean": 2.33, "tensor": [[2.32, 0, 0.07], [0, 2.44, 0], [0.05, 0, 2.23]]}, {"site": "O1", "mean": -2.3, "tensor": [[-2.5, 0, 0.1], [0, -2.12, 0], [0.1, 0, -2.28]]}, {"site": "O2", "mean": -2.29, "tensor": [[-2.3, 0, -0.09], [0, -2.34, 0], [-0.03, 0, -2.25]]}, {"site": "O3", "mean": -2.21, "tensor": [[-2.16, -0.07, 0.02], [-0.05, -2.43, -0.14], [0.05, -0.18, -2.06]]}, {"site": "H", "mean": -1.07, "tensor": [[-1.0, 0, 0.07], [0, -1.12, 0], [0.04, 0, -1.07]]}], "infrared_active_frequencies_cm-1": [74, 76, 83, 86, 103, 104, 106, 112, 117, 128, 144, 155, 157, 162, 175, 175, 181, 186, 195, 226, 295, 299, 330, 398, 401, 406, 424, 455, 591, 656, 659, 678, 686, 689, 691, 707, 725, 748, 782, 783], "permittivity_that_each_adds": [0.0, 0.07, 0.0, 0.0, 0.31, 0.02, 0.19, 0.15, 0.79, 0.26, 1.24, 0.5, 0.06, 1.93, 1.59, 0.64, 0.59, 0.63, 1.09, 0.0, 0.03, 0.01, 0.02, 0.22, 0.13, 0.07, 0.06, 0.0, 0.36, 0.24, 0.04, 0.09, 0.01, 0.09, 0.05, 0.05, 0.04, 0.14, 0.08, 0.0], "other_optical_frequencies_cm-1": [60, 62, 67, 72, 73, 74, 77, 84, 86, 86, 92, 95, 95, 100, 100, 104, 108, 109, 118, 118, 123, 124, 137, 144, 147, 150, 159, 178, 180, 189, 191, 192, 203, 206, 209, 214, 217, 292, 294, 302, 321, 345, 392, 398, 411, 412, 423, 425, 435, 593, 646, 664, 676, 681, 681, 685, 687, 693, 712, 737, 751, 756, 756, 779, 840], "highest_polar_longitudinal_frequency_cm-1": 837}, "structure": {"cell": {"a": 10.483, "b": 8.173, "c": 7.255}, "sites": [["Ba", "4c", 0.0363, 0.25, 0.0982], ["Ba", "8d", 0.1649, 0.0256, 0.602], ["Al", "4c", 0.396, 0.25, 0.8105], ["O", "4c", 0.2316, 0.25, 0.8703], ["O", "4c", 0.4879, 0.25, 0.0163], ["O", "8d", 0.0725, 0.5659, 0.1944], ["H", "4c", 0.2696, 0.25, 0.3391]], "relaxed_in": "r²SCAN", "starting_structure": "a measured one from the Crystallography Open Database"}, "ground_state": {"method": "r²SCAN", "program": "dft", "energy_above_hull_meV_per_atom": 0, "magnetic_order": "none"}, "notes_on_the_results": {"notes": ["Of the 11.8 that the ions add to the mean permittivity, 1.93 comes from the vibration at 162 cm⁻¹ (kinetic energy 63% O and 30% Ba), 1.59 from that at 175 cm⁻¹ (82% O and 10% Ba) and 1.24 from that at 144 cm⁻¹ (72% Ba and 22% O). The lowest vibration that adds 0.1 or more is at 103 cm⁻¹ (88% Ba), and adds 0.31. The polar vibrations' mean frequency, weighted by what each adds and taken over inverse squares, is 164 cm⁻¹.", "The lowest optical vibration's kinetic energy is 100% Ba, and the highest one's 80% H and 13% O.", "The structure's symmetry forbids piezoelectricity."], "on_the_method": {"known_error": "In our tests against measurements, in r²SCAN, electronic permittivities of main-group and closed-shell compounds were typically 4% too high (65 crystals), and static ones under 20 were 4% off (85, mostly measured at room temperature), but no tested crystal was molecular or hydrogen-bonded."}}, "run_times": {"this_property": ["r²SCAN DFPT Γ-point phonons, permittivity and Born charges with their ground state (36 atoms, 24 k-points, further k-points of its own for the field's response): 1.7 min on 16 vCPUs (AMD EPYC)."]}}